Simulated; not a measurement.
{"formula": "Ti5AgSn3", "space_group": "P6_3/mcm", "property": "a calculation that gave no result", "of": {"calculation": "magnetocrystalline anisotropy", "settings": {"functional": "r2SCAN", "self-consistent": false}}, "method": {"name": "magnetocrystalline anisotropy, for the crystal as relaxed in r²SCAN", "program": "dft"}, "notes": ["The remaining notes are on the crystal's structure and ground state.", "r²SCAN can give a metal moments that are too large, or that the real one lacks, and can choose the wrong order."], "caution": "The crystal's structure or ground state is in some doubt; see the notes after the results.", "structure": {"cell": {"a": 8.264, "c": 5.633}, "sites": [["Ti", "4d", "1/3", "2/3", 0], ["Ti", "6g", 0.289, 0, 0.25], ["Ag", "2b", 0, 0, 0], ["Sn", "6g", 0.6256, 0, 0.25]], "relaxed_in": "r²SCAN", "starting_structure": "a calculated one from the Materials Project"}, "ground_state": {"method": "r²SCAN", "program": "dft", "energy_above_hull_meV_per_atom": 19, "magnetic_order": "ferromagnetic", "kind_of_order_is_decided_in_this_method": false}, "notes_on_the_results": {"notes": ["The anisotropy is not settled, since the spins' response to spin–orbit coupling could not be solved.", "The remaining notes are on the crystal's structure and ground state.", "The magnetic order is undecided, since the lowest states are too close to rank with confidence."]}, "run_times": {"this_calculation": ["r²SCAN single point with force-theorem magnetic anisotropy, stopped by an error (18 atoms, 175 k-points, spin-polarised): 55 s on 16 vCPUs (AMD EPYC)."]}}